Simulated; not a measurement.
{"formula": "Ta4Fe4Si7", "space_group": "I4/mmm", "property": "relaxed structure and formation energy", "method": {"name": "r²SCAN", "program": "dft", "known_error": "On magnetic metals in our tests, it missed measured formation enthalpies by 0.08 eV per atom and volumes by 2% on average."}, "notes": ["A learned potential took the relaxation's first steps, and DFT finished it. No distortion of lower symmetry was looked for, except any that an order of spins or orbitals brings, so the crystal may be unstable against one.", "The values with spin–orbit coupling rest on a further run, with no atom moved and the spins started along c. All the others leave it out.", "The hull is built from a list of measured and predicted phases of these elements, in the same method. Most of those were relaxed by a learned potential and then loosely by DFT, which in a few left the potential's cell as it was.", "In our tests the cohesive energies of 22 transition metals missed by 0.4 eV per atom on average, and a compound carries its elements' errors in proportion.", "The states at the Fermi level are averaged over about 0.1 eV.", "A label such as Ta1 counts that element's sites, in the structure's order.", "The formation energy is relative to bcc Ta, ferromagnetic bcc Fe and diamond Si.", "Our list of phases has no other structure of this formula, so none was compared.", "r²SCAN puts the magnetic metals Cr, Fe and Co too low in energy beside many of their compounds, so one that has been made can seem unstable, most of all where that element is among its competing phases. In our tests, the formation energies of CoSb, Co₂P, Zr₂Co, HfCo₂, FeGe, FeSi and Cr₃Si lay about 0.1 to 0.2 eV per atom above measured ones, but those of Pt's alloys with Cr or Fe (CrPt₃, FePt, FePt₃ and Fe₃Pt) lay about as far below.", "r²SCAN can give a metal moments that are too large, or that the real one lacks, and can choose the wrong order."], "structure": {"cell": {"a": 12.692, "c": 4.867}, "sites": [["Ta", "8h", 0.3665, 0.3665, 0], ["Ta", "8i", 0.1889, 0, 0], ["Fe", "16k", 0.1494, 0.6494, 0.25], ["Si", "4e", 0, 0, 0.2502], ["Si", "8h", 0.2074, 0.2074, 0], ["Si", "8i", 0.4067, 0, 0], ["Si", "8j", 0.2058, 0.5, 0]], "relaxed_in": "r²SCAN", "before_relaxation": {"source": "a calculated one from the Materials Project", "space_group": "I4/mmm", "cell": {"a": 12.56, "c": 5.007}, "sites": [["Ta", "8h", 0.3647, 0.3647, 0], ["Ta", "8i", 0.1923, 0, 0], ["Fe", "16k", 0.1499, 0.6499, 0.25], ["Si", "4e", 0, 0, 0.2507], ["Si", "8h", 0.209, 0.209, 0], ["Si", "8i", 0.4061, 0, 0], ["Si", "8j", 0.2022, 0.5, 0]]}}, "values": {"formation_energy_eV_per_atom": -0.473, "energy_above_hull_meV_per_atom": 0, "cohesive_energy_eV_per_atom": 6.02, "band_gap_eV": 0.0, "states_at_fermi_level_per_eV_per_atom": 0.45, "unenhanced_sommerfeld_coefficient_mJ_per_K2_per_mol_of_atoms": 1.05, "density_g_per_cm3": 9.69, "volume_Å3_per_atom": 13.07, "magnetic_order": "antiferromagnetic", "kind_of_order_is_decided_in_this_method": true, "net_moment_μB_per_formula_unit": 0.0, "formation_energy_with_spin_orbit_eV_per_atom": -0.474, "band_gap_with_spin_orbit_eV": 0.0, "states_at_fermi_level_with_spin_orbit_per_eV_per_atom": 0.42, "dimensions_of_bonding": 3, "is_polar": false, "nearest_neighbours_Å": {"Fe–Si": 2.31, "Si–Si": 2.37, "Ta–Si": 2.64}, "neighbours": {"Ta1 and Ta2": "7 Si at 2.64 to 2.85 Å, 4 Fe at 3.02 to 3.05 Å and 6 Ta at 3.05 to 3.39 Å", "Fe": "6 Si (2 at 2.31 and 4 at 2.36 Å), 2 Fe at 2.43 Å and 4 Ta (2 at 3.02 and 2 at 3.05 Å) [distorted icosahedron]", "Si1": "2 Si at 2.43 and 2.44 Å (180° apart) and 8 Ta at 2.69 Å", "Si2": "4 Fe at 2.31 Å and 5 Ta (2 at 2.64, 2 at 2.77 and 1 at 2.85 Å)", "Si3": "4 Fe at 2.36 Å, 9 Si (1 at 2.37 and 8 at 2.82 to 2.95 Å) and 1 Ta at 2.76 Å", "Si4": "4 Fe at 2.36 Å, 4 Ta (2 at 2.65 and 2 at 2.78 Å) and 4 Si (2 at 2.82 and 2 at 2.87 Å) [distorted icosahedron]"}, "lowest_mixture_of_other_formulas": [{"formula": "TaFeSi", "space_group": "Pnma", "share_of_atoms": 0.6, "formation_energy_eV_per_atom": -0.527, "structure_is_from": "the Materials Project"}, {"formula": "FeSi2", "space_group": "Cmce", "share_of_atoms": 0.2, "formation_energy_eV_per_atom": -0.284, "structure_is_from": "the Materials Project"}, {"formula": "TaSi2", "space_group": "P6_422", "share_of_atoms": 0.2, "formation_energy_eV_per_atom": -0.46, "structure_is_from": "the Materials Project"}], "energy_above_that_mixture_meV_per_atom": -8}, "run_times": {"relaxation_and_ground_state": ["The learned potential PET-OMat, first guess at the structure, which DFT may not use (30 atoms): 10 s on 4 vCPUs (AMD EPYC).", "r²SCAN single point (30 atoms, 24 k-points, spin-polarised): 75 s on 4 vCPUs (AMD EPYC).", "r²SCAN single point, 28 runs: from 12 s (30 atoms, 135 k-points, light settings) to 29 min (30 atoms, 135 k-points, spin-polarised, light settings) on 16 vCPUs, summing to 2.0 h.", "r²SCAN single point, 11 runs (30 atoms, 135 k-points, spin-polarised, light settings): 6.1 to 13 min each on 32 vCPUs, summing to 1.7 h.", "r²SCAN relaxation, 6 runs: from 2.5 min (30 atoms, 160 k-points, 6 steps) to 16 min (60 atoms, 72 k-points, spin-polarised, 7 steps) on 16 vCPUs, summing to 59 min.", "r²SCAN single point, with its SCF unconverged, 4 runs (30 atoms, 135 k-points, spin-polarised, light settings): 15 to 26 min each on 16 vCPUs (AMD EPYC), summing to 75 min.", "r²SCAN single point with band energies (30 atoms, 320 k-points, bands at 121 k-points, spin-polarised): 5.2 min on 16 vCPUs (AMD EPYC).", "r²SCAN single point with density of states (30 atoms, 81 k-points, 648-point k-mesh for the density of states, spin-polarised): 67 s on 16 vCPUs (AMD EPYC).", "r²SCAN+SOC single point with density of states (30 atoms, 81 k-points, 648-point k-mesh for the density of states): 13 min on 16 vCPUs (Intel Xeon).", "Together these used 128 vCPU-hours."]}}